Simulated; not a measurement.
{"formula": "WPt2", "space_group": "Immm", "property": "orbital make-up of the electronic states", "method": {"name": "r²SCAN, with Löwdin's projections of the states", "program": "our DFT code", "known_error": "In our tests on 61 crystals, our DFT code and VASP agreed within 0.05 eV on a centre and 1 point on a share nine times in ten, but another choice of orbitals often changes a share by 10 to 60% of itself, and typically moves a centre by 0.1 eV, or by 0.3 for an early metal's d and 0.7 for a metal's p."}, "notes": ["Our DFT code projects the states on free atoms' orbitals, made orthogonal by Löwdin's method, and our own script averages over energy, so counts and shares are approximate.", "A shell's centre is the mean energy of the middle 80% of its filled states, over all its element's atoms, and its marks are the means around their 10% and 90% points. Its count includes its share of the bonds, so a formally empty shell has one too.", "Energies are from the Fermi level, and states are counted down to −12 eV, or −17 for W 5d. A shell may have gaps between its marks, so its centre is a mean and needn't be a level. Weight in a distant band can pull a mark far out, and the centre too.", "Densities of states are of both spins, and are converged to about 5%, except beside narrow peaks and in dips. Those at the Fermi level are averaged over about 0.1 eV, so beside a steep edge they take in its tail.", "The rest of the states lies in shells that aren't named, such as most elements' outer s, or in no orbital, as between the atoms. Most metals' empty p shells aren't projected on, so their neighbours' counts and shares take in part of that weight.", "These states are calculated without spin–orbit coupling, which would split Pt 5d and W 5d."], "values": {"filled_shells": {"W 5d": {"electrons_per_atom": 4.9, "centre_eV": -3.46, "lower_mark_eV": -6.9, "upper_mark_eV": -0.7}, "Pt 5d": {"electrons_per_atom": 8.8, "centre_eV": -4.29, "lower_mark_eV": -6.8, "upper_mark_eV": -1.7}}, "states_at_the_fermi_level_per_eV_per_atom": 0.55, "mean_states_per_eV_per_atom_in_ranges_from_the_fermi_level": {"−1.5 to 0 eV": 0.6, "−0.3 to 0 eV": 0.51, "0 to 0.3 eV": 0.52, "0 to 1.5 eV": 0.67}, "shares_at_the_fermi_level_percent": {"W 5d": 50, "Pt 5d": 38, "the rest": 11}, "states_at_the_fermi_level_per_eV_per_atom_of_its_element": {"W 5d": 0.83, "Pt 5d": 0.32}}, "structure": {"cell": {"a": 2.773, "b": 3.954, "c": 8.3}, "sites": [["W", "2a", 0, 0, 0], ["Pt", "4i", 0, 0, 0.3369]], "relaxed_in": "r²SCAN", "starting_structure": "a calculated one from the Materials Project"}, "ground_state": {"method": "r²SCAN", "program": "our DFT code", "energy_above_hull_meV_per_atom": 0, "magnetic_order": "none"}, "notes_on_the_results": {"notes": ["Within 1.5 eV of the Fermi level the density of states, per eV and atom and averaged over about 0.1 eV, is highest (1.08) at the upper end of that range. Within 1.5 eV of the Fermi level it is lowest (0.39) at +0.60 eV."]}, "run_times": {"this_property": ["Our DFT code, r²SCAN single point with density of states (3 atoms, 13×13×13 k-mesh, 25×25×25 k-mesh for the density of states): 19 s on 16 vCPUs (AMD EPYC)."]}}